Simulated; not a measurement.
{"film": "Cu", "face": "Cu(111)", "precursor": "Cu(dmap)2", "co_reactants": ["NH3", "H2"], "abbreviations": {"Hdmap": "1-dimethylamino-2-propanol, C5H13NO", "dmap": "1-dimethylamino-2-propoxide, C5H12NO"}, "about": "A calculated cycle of thermal atomic layer deposition (ALD), in growth on one face of the film itself, so it says nothing of nucleation on another material. Its values are calculated, and use a measurement only where they say so. The precursor and the process may never have been tried, and volatility wasn't calculated. * marks an adsorbed species, (g) a gas and (s) a solid. Formulas show which atoms are joined, and no multiple bonds.", "caveat": "In rev-vdW-DF2's tests of this slab with Cl, CO and an adatom, a finer k-mesh than the energies' moved an energy of adsorption by up to 0.02 eV (1.4%), a wider cell (where the site was the same) by 0.03 eV (2.2%), and more held layers by 0.04 eV (3.0%), where the percentages are of those energies' mean size.", "series": ["Thermal ALD on Cu(111) with NH3 and then H2, in which the metal's precursor changes", "Thermal ALD on Cu(111) from Cu(dmap)2, in which the co-reactant changes", "Thermal ALD from Cu(dmap)2 and NH3 and then H2, in which the film or its face changes"], "conditions": "Cu(dmap)2 at 10 Pa for 2 s, then NH3 at 100 Pa for 10 s, then H2 at 100 Pa for 10 s, each followed by 5 s in vacuum.", "method": {"slab": "The slab was cut from the crystal at rev-vdW-DF2's lattice (a = 3.608 Å), and is 6.2 Å thick, with its lowest 50% of atoms held.", "dft": "Plane-wave PAW DFT in our DFT code. Each adsorbed fragment and each step was calculated alone on a slab about 11 to 14 Å wide. Learned potentials proposed poses and paths, and rev-vdW-DF2 gave the structures and the adsorbates' harmonic vibrations. r²SCAN+rVV10, optB88-vdW and RPBE are single points on those. optB88-vdW is close kin to rev-vdW-DF2, so their agreement shows little. RPBE has no dispersion, and can leave a molecule unbound on those structures, which acts as a false barrier to its landing, so its kinetics means little for bulky precursors.", "network": "The steps were listed by rule: the loss of each ligand, the scissions of small fragments, chosen transfers of H and of ligands, and the ways to volatile products. A step outside that list may be faster. A metal complex or silane that any of our cycles doses is taken only in the pose in which it lands, even where a step makes it on the face. Some have a form that is lower by 0.2 to about 2 eV, so such a step can be far too slow. A larger ligand breaks down only by the one or two routes that a rough search with the learned potential PET-MAD found easiest, and takes H in one order. That choice matters: for one Ru precursor, adding other cycles' carbon fragments cut the growth 7 to 600 times, and the precursor's own deposition thousands of times.", "rates": "Harmonic transition-state theory, on the adsorbates' own modes less a saddle's lowest, with those under 50 cm⁻¹ raised to that, and ideal gases with their full entropy. There's no tunnelling, and equivalent paths count once. Diffusion and a molecule's landing in its adsorbed state are assumed to have no barrier. An atom joins or leaves a solid, with no barrier, as a bare adatom. On a flat face a lone one usually lies well above the solid, so the last ligand may leave more easily at a real step or island. A metal atom can also do so with one of the face's O, as at a kink, and in a further run with one halogen. Either can give etching, which may or may not be real. Where DFT's layers of a compound film's own elements, or of Al or Zn, gather into islands, atoms also pass straight between those and the solids, which can speed etching as well as growth, though a step's values are a lone adatom's. Other atoms first have to leave theirs.", "simulation": "Our own mean-field rate equations, with 15 sites a nm² and nothing fitted to measurements, ran from the clean face for up to 100 cycles. Residues can go on building up for thousands, so even a growth that isn't marked as still changing may later fall, or stop. By-products never return, one with a metal, Si or B but no C or H leaves no faster than its vapour pressure in that functional allows (where it isn't also a reactant, and the calculated solids and 100 Pa of O2 can make it up; RPBE's is often many powers of ten above the others', and can give false etching), and the face keeps its structure. In a cycle, residues stay on top and block the face, and a solid that their chemical potentials favour is only noted. The precursor was also run by itself, on the steps that all its cycles on this face share, and once more with its metal's carbides, nitrides, oxides and phosphides free to grow and one atomic layer of the film within reach. Any carbon of its own can also become graphite, with no barrier, in a third such run, and in no other. In those three its own O, and its N except on a nitride, are crowded as its other fragments are. No other solid has a surface of its own, so the model can miss the growth of an oxide that ends a real window. The cycles ended sooner only where they repeated exactly, or were very slow to integrate. Any others are marked as still changing if their deposit varied by over 5% plus 0.005 atoms a nm² in the last 30, unless they swing. A swing's mean can depend on the time steps. Bare foreign adatoms that are under 1e-20 a site name no solid, unless the face also holds islands of them, or bare carbon chains.", "crowding": "A fragment's binding weakens as in DFT's layers of it, or of one with the same two or more atoms other than H, and steeply beyond the densest, which a small cell can make too sharp for a large ligand. Any other, and NH3, is raised by the layer's spreading pressure times its van der Waals footprint, and if it's volatile by at most its binding. Any attraction in DFT's layers is left out, unless single atoms gather into islands. A gas with a calculated vapour pressure counts as volatile above 1e-4 Pa, a sharp switch that can itself start or stop the growth. Only this cycle's own layers lend their curves, so another cycle on this face may crowd the same fragment differently. A molecule that may lie on top of the layer takes almost no room, so one that evaporates slowly can pile up past a layer. A metal complex's saddle is raised as its reactants are, and any other by the mean of its two sides. There are no hydrogen bonds between unlike species, so NH3 and H2O are hindered too much. In 5678 of our rev-vdW-DF2 calculations of a fragment or a saddle in a layer of another, made after this rule was chosen, the mean rise was 0.52 eV, and 0.80 eV by this rule, whose mean error was 0.50 eV (77% of the rises' mean size). 40% of those layers were of O, CO, Cl or F, and 75% on pure metals. A full layer can jam, since a step's products need their whole size in it, which can give a false lack of growth. Growth can be very sensitive to those sizes: making one residue 7% smaller cut one cycle's a hundredfold, and giving fragments that differ only in H their own sizes, in place of one, moved some onsets by over 200 K, in several functionals alike. The model also assumes that H crowds only H, that bare metal atoms crowd only each other, that a co-reactant's own O, N, halogen, Si, B, Al or Zn species crowd only each other (but for O beside a halide or oxide precursor), and that all the rest crowd each other. In DFT's layers those groups do crowd each other. The assumption stands in for a real layer's defects and for reactions on top of it, so the groups' amounts can add up to more than a real face holds. One further run has a single group. Where a layer was calculated in two cells, and its lone fragment binds more strongly in the wider one than in the narrower, that gain is left out, as is any smaller repulsion."}, "checks_against_measurements": ["This model missed our pass mark against published processes (70% of each outcome right, and temperatures within 50 K, better than guessing their median and 75% in order). So did an earlier version, whose cases guided its changes. It ran at its own doses, on flat faces, and is fitted to no case, but wasn't built blind to any. Growth counted, self-limited or not, at any temperature that the paper tried, unless one foreign solid stayed favoured. The figures are rev-vdW-DF2's. Its new cases are too few for a pass. Of 6 processes that grew the metal, it grew it in 3, but all of those are just old cases with one more dose. In 6 that grew an oxide or a nitride, it grew no metal, but nothing else either. For 7 precursors, its temperatures of decomposition were a mean 219 K from the published ones (42% of the absolute temperature; +162 K with its sign), or 120 K (23%; +40 K) if their carbon can become graphite, against 85 K for guessing their median. Many of the published ones are only upper bounds, and one is disputed. On the old cases, which are no test of the changes, it grew the metal in 19 of the 24 that did (RPBE in 4, and rev-vdW-DF2 in 2 if every adsorbate crowds every other), and wrongly in 3 of the 11 that didn't. It was off by 78 K (16%; +58 K) in 18 lowest reported temperatures of growth, against 47 K for guessing, and by 267 K (50%; +255 K) in 8 of decomposition, or 126 K (24%; +37 K) with graphite, against 86 K. Temperatures outside 50 to 650 °C count as those ends, and without graphite 9 of the 15 precursors didn't decompose below 650 °C. Most of the processes that grew the metal burn the ligands of Ru, Rh or Ir, and none confirms the model's growth from a chloride, or of a silicide or an aluminide.", "The model also missed our pass mark on published processes for Co, Cu, Ni, Pt, W and four nitrides, with no silicide or aluminide among them. They were listed beforehand, but the model was then changed after runs on closely related cycles, and a few weren't calculated. In rev-vdW-DF2 it grew the metal in 13 of 15 that did (7 if every adsorbate crowds every other, and 4 in RPBE), though two of those were only a Cu precursor's own decomposition. The count stayed at 13 until more of nitrogen's steps were added, which made it 14, but that came after these results had been seen, so the gain is no test. It grew the metal in just 2 of 12 more that had been set aside as poorer tests. It grew a conducting nitride in 2 of 10 that did, and only from 450 °C. Of 28 that gave an oxide, another nitride or nothing, it wrongly grew the conductor in 11 (4 with that crowding), and nothing in 14. With O₂ or O₃ as the only co-reactant, all 12 processes of Co, Cu, Ni and W really gave oxides, but it gave the metal in 7. It was off by a mean 122 K (23% of the absolute temperature; +89 K with its sign) in 11 lowest reported temperatures of growth, most of all on the nitrides, against 79 K for guessing their median. In 11 temperatures of decomposition, many only bounds and none on Cu or Ni, it was off by 264 K (51%; +264 K), or 135 K (26%; +84 K) with graphite, against 66 K. Those figures count as 650 °C the 2 that didn't grow below that, and the 7 that didn't decompose (1 with graphite).", "Against the tabulated enthalpies of 26 whole reactions of 12 precursors (halides, carbonyls and RuO₄), for each molecule of precursor, the mean absolute error was 1.57 eV (47% of the mean size) in rev-vdW-DF2, 1.59 (47%) in r²SCAN+rVV10, 1.94 (57%) in optB88-vdW and 1.76 (52%) in RPBE. Every one was too far uphill in every method, so the methods' spread doesn't show this error. VASP repeated three of them in all but RPBE, and was a further 0.05 to 0.36 eV uphill (2% to 13% of the error). In rev-vdW-DF2, 93 differences between them of over 0.3 eV (5.1 on average) were 15% off, and 95% had the right sign. So rev-vdW-DF2 missed our pass mark (0.5 eV and 15%). For 3 that burn two precursors' ligands, the mean absolute error was 5.53 eV (8.9% of the mean size) in rev-vdW-DF2, 4.46 (7.1%) in r²SCAN+rVV10, 5.67 (9.1%) in optB88-vdW and 4.88 (7.8%) in RPBE. So rev-vdW-DF2 missed our pass mark (the same).", "Against 15 barriers of small molecules on Ru, Rh, Ir and NiAl, derived from measurements (three are those of functionals that match molecular beams, one of them RPBE), the mean absolute error was 0.41 eV (46% of the mean size) in rev-vdW-DF2, 0.50 (55%) in r²SCAN+rVV10, 0.35 (39%) in optB88-vdW and 0.16 (18%) in RPBE. On average rev-vdW-DF2 put the 7 from the gas 0.56 eV (77%) too low, the 5 splittings on the surface 0.29 eV (31%) too low and the 3 recombinations 0.28 eV (22%) too high. In rev-vdW-DF2, 29 differences between them of over 0.2 eV (0.87 on average) were 58% off, and 86% had the right sign. So rev-vdW-DF2 missed our pass mark (0.2 eV and 25%, with differences under 50% off and 85% right in sign). RPBE met it. Trends between faces are barely tested. No measured case had a halogen, a precursor or a large ligand, or was on Mo or a silicide.", "Against 9 binding energies of H, O and small molecules on Ru, Rh and Ir, derived from measurements, the mean absolute error was 0.33 eV (29% of the mean size) in rev-vdW-DF2, 0.49 (43%) in r²SCAN+rVV10, 0.33 (29%) in optB88-vdW and 0.29 (25%) in RPBE. In rev-vdW-DF2, all of them were too strong. RPBE's error is mostly that of NH₃ and two alkanes, which it binds too weakly or not at all. In rev-vdW-DF2, 7 differences between them of over 0.2 eV (0.61 on average) were 25% off, and 100% had the right sign. So rev-vdW-DF2 missed our pass mark (0.2 eV and 25%, with differences under 50% off and 85% right in sign). Trends between faces are barely tested. No measured case had a halogen, a precursor or a large ligand, or was on Mo or a compound."], "this_network": {"fragments": 91, "steps": {"with a saddle": 150, "with no saddle on their lowest proposed path": 1, "with an estimated top": 1}, "layers": 17}, "how_steps_are_given": "Each functional's list is the reaction energy and the barrier (electronic, in eV), and log10 of the rate constant per second at 200, 300 and 400 °C. All are for the bare face, and count from reactants that lie apart, so crowding changes them. A rate is the constant times each reactant's coverage, and a landing's is for one site at its dose's pressure. The bonds and the prefactor are rev-vdW-DF2's, and the prefactor goes with the electronic barrier at 300 °C. The lists of fastest steps rank only scissions, chosen transfers and desorption, and not additions or most other reverse steps, which may be faster.", "cycle": {"simulation": "rev-vdW-DF2's at 50 °C", "outcome": "unlimited growth", "its last cycle's balance for each Cu atom, to two figures, without traces but with side reactions, which an endless supply of gas can make huge": "Cu(dmap)2(g) → Cu(s) + 0.32 Hdmap(g) + 1.7 CH3N(CH3)CH2C(CH3)O(g) + 0.68 H2(g)", "route": "One closed route along that cycle's net flows, for one unit of Cu. Others run beside it, so its net reaction needn't be the balance. On balance this route takes up no NH3 and H2.", "net": {"reaction": "Cu(dmap)2(g) → Cu(s) + 2 CH3N(CH3)CH2C(CH3)O(g) + H2(g)", "electronic energy, and free energy at 200, 300 and 400 °C with each gas at 1 bar, in eV": {"rev-vdW-DF2": [0.31, -1.78, -2.15, -2.52], "r²SCAN+rVV10": [0.69, -1.4, -1.77, -2.14], "optB88-vdW": [0.39, -1.7, -2.07, -2.44], "RPBE": [-0.35, -2.44, -2.81, -3.18]}, "agreement": "The functionals agree on the sign at 300 °C, where they differ by up to 1.04 eV, or 47% of its mean size.", "by_other_methods": {"about": "Enthalpy at 298 K, partly from measurement. The gases and the solid's free atoms are in each method, in Gaussians, with rev-vdW-DF2's vibrations. The atoms condense by their elements' measured enthalpies of sublimation (CRC Handbook, 2000), and a compound forms from its elements in rev-vdW-DF2. It has no spin–orbit coupling, whose lowering of a heavy atom would put deposition further downhill. No rate or simulation uses it. Against the tabulated enthalpies of 12 reductions of gaseous halides and oxides by H₂, the mean absolute error was 0.46 eV (20% of the mean size) in ωB97M-V, 0.55 (23%) in ωB97M(2) and 0.35 (15%) in CCSD(T). So ωB97M-V missed our pass mark (0.5 eV and 15%). On the 26 reactions by which the slabs' methods were checked, the mean absolute error was 0.72 eV (21% of the mean size) in ωB97M-V, 0.85 (25%) in ωB97M(2) and 0.32 (9.4%) in CCSD(T). On the 3 that burn ligands, the mean absolute error was 1.68 eV (2.7% of the mean size) in ωB97M-V, 1.68 (2.7%) in ωB97M(2) and 0.32 (2.1%) in CCSD(T) (on the 1 that gave a value). No scored case had Rh or Ir.", "enthalpy_at_25_°C_eV": {"ωB97M-V": 0.3, "ωB97M(2)": 0.35}}}, "doses": [{"dose": "Cu(dmap)2", "sum": "Cu(dmap)2(g) → Cu(s) + 2 CH3N(CH3)CH2C(CH3)O(g) + H2(g)", "steps": [{"step": "Cu(dmap)2(g) → Cu(dmap)2*", "rev-vdW-DF2": [-2.25, 0.0, 3.7, 3.7, 3.6], "r²SCAN+rVV10": [-2.65, 0.0, 3.7, 3.7, 3.6], "optB88-vdW": [-2.51, 0.0, 3.7, 3.7, 3.6], "RPBE": [0.02, 0.02, -2.1, -1.9, -1.8]}, {"step": "Cu(dmap)2* → Cu(CH3N(CH3)CH2C(CH3)O)(dmap)* + H*", "times": "2", "rev-vdW-DF2": [0.14, 0.81, 6.4, 7.6, 8.5], "r²SCAN+rVV10": [0.08, 0.78, 6.6, 7.8, 8.7], "optB88-vdW": [0.21, 0.86, 5.8, 7.1, 8.1], "RPBE": [-0.06, 0.95, 4.8, 6.4, 7.4], "bonds_at_the_saddle": "C–H 1.72 Å", "log10_prefactor": 14.7}, {"step": "Cu(CH3N(CH3)CH2C(CH3)O)(dmap)* → Cu(dmap)* + CH3N(CH3)CH2C(CH3)O*", "times": "2", "note": "Its lowest proposed path had no saddle. Any further barrier is the height of a pose on that path over the lowest one.", "rev-vdW-DF2": [0.1, 0.14, 11.6, 11.9, 12.1], "r²SCAN+rVV10": [0.0, 0.1, 12.1, 12.5, 12.7], "optB88-vdW": [0.13, 0.13, 11.3, 11.6, 11.9], "RPBE": [0.32, 0.37, 9.3, 10.0, 10.5], "log10_prefactor": 13.2}, {"step": "Cu(dmap)* → Cu* + dmap*", "rev-vdW-DF2": [0.28, 0.6, 7.0, 8.0, 8.8], "r²SCAN+rVV10": [0.29, 0.63, 6.6, 7.7, 8.5], "optB88-vdW": [0.26, 0.57, 7.2, 8.2, 8.9], "RPBE": [0.52, 0.63, 6.7, 7.8, 8.5], "bonds_at_the_saddle": "Cu–N 3.01 Å", "log10_prefactor": 13.3}, {"step": "Cu(dmap)* + dmap* → Cu(dmap)2*", "rev-vdW-DF2": [0.47, 0.73, 5.4, 6.7, 7.6], "r²SCAN+rVV10": [0.74, 0.88, 3.7, 5.3, 6.5], "optB88-vdW": [0.4, 0.66, 6.1, 7.3, 8.1], "RPBE": [0.17, 0.76, 5.1, 6.4, 7.4], "bonds_at_the_saddle": "Cu–O 2.57 Å", "log10_prefactor": 13.1}, {"step": "CH3N(CH3)CH2C(CH3)O* → CH3N(CH3)CH2C(CH3)O(g)", "times": "2", "rev-vdW-DF2": [0.86, 0.86, 9.5, 10.9, 11.9], "r²SCAN+rVV10": [1.2, 1.2, 5.9, 8.0, 9.4], "optB88-vdW": [1.0, 1.0, 8.0, 9.7, 10.9], "RPBE": [-0.52, 0.0, 13.0, 13.1, 13.1], "log10_prefactor": 18.5}, {"step": "2 H* → H2*", "rev-vdW-DF2": [0.37, 0.91, 4.5, 6.2, 7.4], "r²SCAN+rVV10": [0.67, 1.01, 3.6, 5.4, 6.7], "optB88-vdW": [0.27, 0.94, 4.3, 6.0, 7.2], "RPBE": [0.19, 0.94, 4.3, 6.0, 7.2], "bonds_at_the_saddle": "H–H 1.00 Å", "log10_prefactor": 14.2}, {"step": "H2* → H2(g)", "rev-vdW-DF2": [0.04, 0.04, 11.2, 11.1, 11.0], "r²SCAN+rVV10": [0.05, 0.05, 11.1, 11.1, 11.0], "optB88-vdW": [0.05, 0.05, 11.1, 11.0, 11.0], "RPBE": [-0.02, 0.0, 11.9, 11.6, 11.5], "log10_prefactor": 11.4}, {"step": "Cu* → Cu(s)", "reaction_energy_eV": {"rev-vdW-DF2": -0.81, "r²SCAN+rVV10": -0.97, "optB88-vdW": -0.76, "RPBE": -0.7}}]}]}, "competing_reactions": {"fastest_steps_of_each_reactant_and_ligand": {"Cu(dmap)2*": [{"step": "Cu(dmap)2* → Cu(dmap)* + dmap*", "rev-vdW-DF2": [-0.47, 0.26, 9.4, 9.9, 10.2], "r²SCAN+rVV10": [-0.74, 0.14, 10.6, 10.9, 11.1], "optB88-vdW": [-0.4, 0.27, 9.3, 9.8, 10.2], "RPBE": [-0.17, 0.59, 5.8, 6.9, 7.7], "bonds_at_the_saddle": "Cu–O 2.57 Å", "log10_prefactor": 12.1}, {"step": "Cu(dmap)2* → Cu(CH3N(CH3)CH2C(CH3)O)(dmap)* + H*", "values": "as above"}, {"step": "Cu(dmap)2* + H* → Cu(dmap)* + Hdmap*", "note": "Its top is the highest of several saddles.", "rev-vdW-DF2": [-0.18, 0.75, 6.0, 7.3, 8.2], "r²SCAN+rVV10": [-0.1, 0.9, 4.3, 5.9, 7.1], "optB88-vdW": [-0.13, 0.77, 5.6, 7.0, 8.0], "RPBE": [-0.28, 0.86, 4.8, 6.3, 7.4], "bonds_at_the_saddle": "Cu–O 1.95 Å, O–H 1.49 Å", "log10_prefactor": 13.8}, {"step": "Cu(dmap)2* → Cu(dmap)2(g)", "rev-vdW-DF2": [2.25, 2.25, -5.4, -1.3, 1.5], "r²SCAN+rVV10": [2.65, 2.65, -9.7, -4.8, -1.5], "optB88-vdW": [2.51, 2.51, -8.2, -3.6, -0.4], "RPBE": [-0.02, 0.0, 13.0, 13.1, 13.1], "log10_prefactor": 18.4}], "NH3*": [{"step": "NH3* → NH3(g)", "rev-vdW-DF2": [0.68, 0.68, 8.7, 9.7, 10.4], "r²SCAN+rVV10": [0.82, 0.82, 7.1, 8.4, 9.3], "optB88-vdW": [0.68, 0.68, 8.6, 9.6, 10.3], "RPBE": [0.22, 0.22, 13.0, 13.1, 13.1], "log10_prefactor": 15.6}, {"step": "NH3* + N* → NH2* + NH*", "rev-vdW-DF2": [-0.7, 0.43, 8.9, 9.4, 9.7], "r²SCAN+rVV10": [-0.82, 0.46, 8.5, 9.1, 9.5], "optB88-vdW": [-0.7, 0.44, 8.8, 9.3, 9.7], "RPBE": [-0.56, 0.49, 8.2, 8.8, 9.3], "bonds_at_the_saddle": "N–H 1.20 Å, N–H 1.45 Å", "log10_prefactor": 13.2}, {"step": "NH3* + O* → NH2* + OH*", "rev-vdW-DF2": [-0.02, 0.52, 8.2, 9.1, 9.7], "r²SCAN+rVV10": [-0.14, 0.48, 8.6, 9.3, 9.9], "optB88-vdW": [-0.01, 0.5, 8.4, 9.2, 9.8], "RPBE": [0.13, 0.55, 7.8, 8.7, 9.4], "bonds_at_the_saddle": "N–H 2.49 Å, H–O 0.98 Å", "log10_prefactor": 13.6}, {"step": "NH3* → NH2* + H*", "rev-vdW-DF2": [0.54, 1.65, -2.7, -0.1, 1.8], "r²SCAN+rVV10": [0.36, 1.64, -2.7, 0.0, 1.9], "optB88-vdW": [0.57, 1.69, -3.2, -0.4, 1.5], "RPBE": [0.71, 1.77, -4.1, -1.2, 0.9], "bonds_at_the_saddle": "N–H 1.67 Å", "log10_prefactor": 14.4}], "H2*": [{"step": "H2* → H2(g)", "values": "as above"}, {"step": "H2* → 2 H*", "rev-vdW-DF2": [-0.37, 0.55, 4.8, 5.6, 6.2], "r²SCAN+rVV10": [-0.67, 0.33, 7.1, 7.5, 7.7], "optB88-vdW": [-0.27, 0.67, 3.5, 4.6, 5.3], "RPBE": [-0.19, 0.75, 2.7, 3.9, 4.7], "bonds_at_the_saddle": "H–H 1.00 Å", "log10_prefactor": 10.4}], "dmap*": [{"step": "dmap* → CH3N(CH3)CH2C(CH3)O* + H*", "rev-vdW-DF2": [0.72, 1.18, 2.8, 4.7, 6.1], "r²SCAN+rVV10": [0.82, 1.28, 1.8, 3.8, 5.3], "optB88-vdW": [0.74, 1.22, 2.4, 4.4, 5.8], "RPBE": [0.42, 1.1, 3.7, 5.4, 6.7], "bonds_at_the_saddle": "C–H 1.68 Å", "log10_prefactor": 15.1}, {"step": "dmap* + NH3* → Hdmap* + NH2*", "rev-vdW-DF2": [0.84, 0.91, 3.1, 4.6, 5.7], "r²SCAN+rVV10": [1.0, 1.03, 1.8, 3.6, 4.8], "optB88-vdW": [0.84, 0.9, 3.2, 4.7, 5.7], "RPBE": [0.59, 0.85, 3.7, 5.1, 6.1], "bonds_at_the_saddle": "N–H 1.63 Å, O–H 1.04 Å", "log10_prefactor": 12.6}]}, "the_precursor_alone": {"about": "One dose and purge of the precursor on the clean face at 400 °C, in rev-vdW-DF2's simulation.", "gases_given_off_less_taken_up_per_nm2": {"CH3N(CH3)CH2C(CH3)O(g)": 250000, "Cu(dmap)2(g)": -120000, "H2(g)": 120000, "Hdmap(g)": 360}, "left_on_each_nm2": {}, "one_of_its_routes": "Cu(dmap)2(g) → Cu(s) + 2 CH3N(CH3)CH2C(CH3)O(g) + H2(g)", "steps": [{"step": "Cu(dmap)2(g) → Cu(dmap)2*", "values": "as above"}, {"step": "Cu(dmap)2* → Cu(dmap)* + dmap*", "values": "as above"}, {"step": "Cu(dmap)* → Cu* + dmap*", "values": "as above"}, {"step": "dmap* → CH3N(CH3)CH2C(CH3)O* + H*", "times": "2", "values": "as above"}, {"step": "CH3N(CH3)CH2C(CH3)O* → CH3N(CH3)CH2C(CH3)O(g)", "times": "2", "values": "as above"}, {"step": "2 H* → H2*", "values": "as above"}, {"step": "H2* → H2(g)", "values": "as above"}, {"step": "Cu* → Cu(s)", "values": "as above"}]}, "by_thermodynamics": {"about": "Each reactant's most favourable overall reaction by itself or with the film, whatever its rate, among the calculated solids and this network's gases, by rev-vdW-DF2's free energy at 300 °C.", "Cu(dmap)2": {"reaction": "Cu(dmap)2(g) → Cu(s) + 3 C(s) + CO2(g) + N2(g) + 6 CH4(g)", "electronic energy, and free energy at 200, 300 and 400 °C with each gas at 1 bar, in eV": {"rev-vdW-DF2": [-3.91, -9.41, -10.43, -11.43], "r²SCAN+rVV10": [-3.74, -9.24, -10.25, -11.26], "optB88-vdW": [-3.98, -9.49, -10.5, -11.51], "RPBE": [-5.63, -11.13, -12.14, -13.15]}, "agreement": "The functionals agree on the sign at 300 °C, where they differ by up to 1.89 eV, or 17% of its mean size."}, "NH3": {"reaction": "NH3(g) → 3/2 H2(g) + 1/2 N2(g)", "electronic energy, and free energy at 200, 300 and 400 °C with each gas at 1 bar, in eV": {"rev-vdW-DF2": [0.84, -0.01, -0.12, -0.24], "r²SCAN+rVV10": [0.99, 0.14, 0.03, -0.09], "optB88-vdW": [0.77, -0.08, -0.19, -0.31], "RPBE": [0.8, -0.05, -0.16, -0.28]}, "agreement": "The functionals disagree on the sign at 300 °C, where they differ by up to 0.22 eV, or 176% of its mean size."}, "H2": "none"}, "decomposition_in_the_gas": {"method": "Single points in Gaussian bases in our DFT code, on PBE0-D3(BJ) structures, for the single steps that a search with the learned potential OrbMol-v2 found likeliest. Saddles have transition-state theory's rates, and bonds that break without one a ceiling, from rejoining at every collision. The rates are for 10 Pa of the vapour in 100 Pa of N2, and are forward ones alone, so less is lost where the products rejoin. Surfaces, chains and routes of several steps aren't counted, and can be far faster. Against 5 measured rates of silanes' and aluminium alkyls' eliminations at high pressure, the rates were off by a mean factor of 18.1 in ωB97M-V, 19.8 in PBE0-D3(BJ) and 86.0 in r²SCAN-D4. As free-energy barriers, in ωB97M-V, 8 differences between them of over 0.2 eV (0.68 on average) were 29% off, and 100% had the right sign. So ωB97M-V missed our pass mark (tenfold, with differences under 50% off and 85% right in sign). No transition metal's rate was checked, nor the slowing at low pressure. These rates aren't in the simulation.", "Cu(dmap)2": {"fastest_at_400_°C": "Cu(dmap)2 → CuH(dmap) + CH3N(CH3)CH2C(CH3)O", "log10 of the calculated channels' forward rate per second at 200, 300 and 400 °C": {"ωB97M-V": [-3.4, -0.4, 1.7], "PBE0-D3(BJ)": [-2.5, 0.4, 2.4], "r²SCAN-D4": [-1.3, 1.3, 3.2], "ωB97M(2)": [-3.2, -0.2, 1.9]}}, "NH3": {"fastest_at_400_°C": "NH3 → NH2 + H", "log10 of a ceiling on the calculated channels' forward rate per second at 200, 300 and 400 °C": {"ωB97M-V": [-38.2, -29.6, -23.6], "PBE0-D3(BJ)": [-36.8, -28.6, -22.7], "r²SCAN-D4": [-36.3, -28.1, -22.3], "ωB97M(2)": [-38.4, -29.8, -23.8], "CCSD(T)": [-37.9, -29.4, -23.5]}}, "H2": {"fastest_at_400_°C": "H2 → 2 H", "log10 of a ceiling on the calculated channels' forward rate per second at 200, 300 and 400 °C": {"ωB97M-V": [-39.8, -31.6, -25.8], "PBE0-D3(BJ)": [-38.0, -30.1, -24.5], "r²SCAN-D4": [-39.4, -31.3, -25.6], "ωB97M(2)": [-39.8, -31.6, -25.8], "CCSD(T)": [-40.2, -31.9, -26.1]}}}}, "simulated_growth": {"about": "Simulated every 25 °C. Growth is the metal's atoms a nm² in the last cycle, and counts from 0.15. It's unlimited, as in chemical vapour deposition, if it's over 30 or if a dose of the precursor by itself still deposits over a quarter as much after 200 to 1,900 s of it, on the shared steps, which lack any traps or routes that this cycle's add. That deposit may then still be changing, by tenfold or more. What one reactant deposits otherwise is named at about that share, and etching is a net loss of the metal. Such rates assume an endless supply of gas. Self-limited growth needn't be saturated, since the cycle may clear the residues that stop a reactant by itself. A window is where growth is self-limited, the metal's share of the deposit is within 9 at.% of the film's, the precursor doesn't go on depositing with its residues, and no foreign solid is named. One is named only if it's favoured at the end of every dose (in unlimited growth, of the precursor's), among the elements and the incomplete set of compounds, nearly all binary, that were calculated. The face also has to hold over one atom a nm² of each of its foreign elements, even if only in whole ligands, so a solid may be favoured within a window too. Of several, the one that gains most for each of its atoms is named, though another may be more stable. All four functionals put every checked deposition from a halide, a carbonyl or RuO4 too far uphill, by about half of its enthalpy's mean size, so a lack of growth, or etching, may be false even where they agree.", "doubt": "Published ALD with this precursor runs at 80 to 175 °C, so any deposition by itself there, and the unlimited growth that follows from it, are probably false. As the precursor lands, a ligand already lets go of much of its hold on the metal, so its binding includes that, and its first barriers aren't those of the whole molecule. Whether a search finds such a form is partly chance, and can make similar precursors' binding differ by over 2 eV. The precursor's carbon has no sink in the model's main runs, so any that stays shuts the face, and limits the growth by assumption. A lack of deposition by the precursor alone, or a window's upper end, is therefore no sign that it's stable. In the other limit, if its carbon can also become graphite with no barrier, which may be too easy, the precursor alone first goes on depositing at 50 °C in rev-vdW-DF2. Only bare C atoms and chains become graphite, so any other fragments can jam the face, and delay that by over 100 K.", "rev-vdW-DF2": {"outcomes": {"50 to 650 °C": "unlimited growth"}, "°C": [100, 150, 200, 250, 300, 350, 400], "Cu in a cycle": [1000, 2500, 14000, 65000, 130000, 130000, 120000], "Cu from the precursor alone, with no sink for its carbon": [1000, 2500, 14000, 65000, 130000, 130000, 120000], "Cu from the precursor alone, if its residues can form solids, and its carbon graphite, with no barrier": [1000, 2500, 14000, 65000, 130000, 130000, 120000], "C left in broken ligands by its first dose": [0, 0, 0, 0, 0, 0, 0]}, "r²SCAN+rVV10": {"outcomes": {"50 to 350 °C": "unlimited growth", "375 to 625 °C": "unlimited growth, with solid C favoured", "650 °C": "unlimited growth"}, "°C": [100, 150, 200, 250, 300, 350, 400], "Cu in a cycle": [330, 700, 5500, 22000, 82000, 130000, 120000], "Cu from the precursor alone, with no sink for its carbon": [330, 760, 5400, 22000, 82000, 130000, 120000], "Cu from the precursor alone, if its residues can form solids, and its carbon graphite, with no barrier": [330, 760, 5400, 22000, 82000, 130000, 120000], "C left in broken ligands by its first dose": [0, 0.13, 0.042, 0.024, 0.014, 0.0089, 0.43]}, "optB88-vdW": {"outcomes": {"50 to 650 °C": "unlimited growth"}, "°C": [100, 150, 200, 250, 300, 350, 400], "Cu in a cycle": [88, 910, 8300, 38000, 120000, 130000, 120000], "Cu from the precursor alone, with no sink for its carbon": [88, 910, 8300, 38000, 120000, 130000, 120000], "Cu from the precursor alone, if its residues can form solids, and its carbon graphite, with no barrier": [88, 910, 8300, 38000, 120000, 130000, 120000], "C left in broken ligands by its first dose": [0, 0, 0, 0, 0, 0, 0]}, "RPBE": {"outcomes": {"50 to 650 °C": "no growth of Cu"}, "°C": [100, 150, 200, 250, 300, 350, 400], "Cu in a cycle": [0, 0, 0, 0, 0, 0, 0], "Cu from the precursor alone, with no sink for its carbon": [0, 0, 0, 0, 0, 0, 0], "Cu from the precursor alone, if its residues can form solids, and its carbon graphite, with no barrier": [0, 0, 0, 0, 0, 0, 0], "C left in broken ligands by its first dose": [0, 0, 0, 0, 0, 0, 0], "at_400_°C_where_the_cycles_give_no_growth": {"left_on_each_nm2": {}, "most_limiting_step": "Cu(dmap)2* → Cu(dmap)* + dmap*, in the dose and purge of Cu(dmap)2. Its barrier on the bare face is 0.59 eV. Made ten times faster both ways, it raises the growth a few cycles later from 2.9e-06 to 2.1e-05, the most of 12 tried that pile up no residue. Over the last 20 of 200 more cycles the mean growth is 2.1e-05 with that haste, and 2.9e-06 without."}}, "rev-vdW-DF2, if every adsorbate crowds every other": {"50 to 650 °C": "unlimited growth"}}, "one_simulated_cycle": {"about": "Cycle 100 of rev-vdW-DF2's simulation at 50 °C, on each nm². Only the largest amounts are given.", "doses": [{"dose": "Cu(dmap)2", "gases_given_off_less_taken_up": {"CH3N(CH3)CH2C(CH3)O(g)": 2600, "Cu(dmap)2(g)": -1600, "H2(g)": 1100, "Hdmap(g)": 490, "NH3(g)": 0.18}, "left_after_its_purge": {"NH*": 2.5, "dmap*": 2.0, "H*": 0.86}}, {"dose": "NH3", "gases_given_off_less_taken_up": {"Hdmap(g)": 0.38, "H2(g)": 0.37, "NH3(g)": -0.18, "CH3N(CH3)CH2C(CH3)O(g)": 0.18}, "left_after_its_purge": {"NH*": 2.7, "dmap*": 1.5, "H*": 0.28}}, {"dose": "H2", "gases_given_off_less_taken_up": {"CH3N(CH3)CH2C(CH3)O(g)": 0.14, "H2(g)": 0.042}, "left_after_its_purge": {"NH*": 2.7, "dmap*": 1.3, "H*": 0.33}}]}, "simulated_window_up_to_400_°C": {"rev-vdW-DF2": "none", "r²SCAN+rVV10": "none", "optB88-vdW": "none", "RPBE": "none", "agreement": "No functional has one.", "rev-vdW-DF2, if every adsorbate crowds every other": "none"}}